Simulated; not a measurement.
{"formula": "CrTa2O5N", "space_group": "Pc", "property": "band gap", "method": {"name": "HSE06, without phonons or spin–orbit coupling, but for the values that name the coupling", "program": "dft", "known_error": "In our tests on 44 magnetic insulators of 3d metals, HSE06 missed the measured gap, mostly an edge of absorption, by 0.7 eV on average, and was usually too wide."}, "notes": ["Whether the gap is direct is judged in the zone of the magnetic cell, which is twice as large as the crystal's primitive cell and folds its bands.", "Excitations within a partly filled d shell can absorb light far below this gap.", "That is with the moments along c, and is only an estimate, since a magnet's band edges may be other states in the two methods.", "The remaining notes are on the crystal's structure and ground state.", "r²SCAN+U can choose the wrong magnetic order, or give one to a crystal that really has none."], "structure": {"cell": {"a": 4.708, "b": 4.713, "c": 10.259, "beta": 117.1}, "sites": [["Cr", "2a", 0, 0.2506, 0], ["Ta", "2a", 0.3166, 0.2376, 0.3216], ["Ta", "2a", 0.6824, 0.2451, 0.6639], ["O", "2a", 0.0264, 0.4506, 0.8314], ["O", "2a", 0.3038, 0.0595, 0.4997], ["O", "2a", 0.3647, 0.4447, 0.1684], ["O", "2a", 0.6342, 0.0583, 0.8324], ["O", "2a", 0.6968, 0.4501, 0.5016], ["N", "2a", 0.9681, 0.0516, 0.1653]], "relaxed_in": "r²SCAN+U (U = 1 eV on Cr)", "starting_structure": "a calculated one from the Alexandria database"}, "values": {"band_gap_eV": 3.4, "gap_type": "direct", "least_direct_gap_eV": 3.4, "band_gap_with_spin_orbit_eV": 3.4, "sizes_of_the_largest_moments_within_atomic_spheres_μB": {"Cr": 2.47}}, "ground_state": {"method": "r²SCAN+U", "program": "dft", "energy_above_hull_meV_per_atom": 48, "band_gap_eV": 2.33, "band_gap_with_spin_orbit_eV": 2.33, "magnetic_order": "antiferromagnetic"}, "notes_on_the_results": {"notes": ["Spin–orbit coupling doesn't change the gap in r²SCAN+U on this structure, and so is taken not to change HSE06's.", "The remaining notes are on the crystal's structure and ground state.", "Another structure of this formula, one from the Materials Project in space group Pmn2_1, lies 6 meV per atom below the crystal."]}, "run_times": {"this_property": ["HSE06 single point with band energies (36 atoms, 30 k-points, bands at 9 k-points, spin-polarised): 2.8 min on 32 vCPUs (Intel Xeon)."]}}